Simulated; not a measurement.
{"formula": "La4Ag", "space_group": "I4/m", "property": "magnetic ground state among collinear orders", "method": {"name": "r²SCAN", "program": "dft", "known_error": "On metals with no moment on V to Ni or in an f shell in our tests, it told rightly whether a magnet has a net moment or is an antiferromagnet in 4 of 7, gave moments to 7 of 18 that have no magnetic order, and made weak magnets' moments several times too large. Its competing phases and elements may have used one too. Put on one zero, their energies agreed within 0.13 meV per atom in nine of ten, but about one magnetic run in fifty ended in another state."}, "notes": ["The moments are spins alone, and a site's is that within a sphere whose radius is about 0.4 of its atom's shortest bond."], "caution": "Some of these results are doubtful; see the notes after them.", "structure": {"cell": {"a": 9.399, "c": 3.871}, "sites": [["La", "8h", 0.2314, 0.4225, 0], ["Ag", "2a", 0, 0, 0]], "relaxed_in": "r²SCAN", "starting_structure": "a calculated one from the Alexandria database"}, "values": {"magnetic_order": "antiferromagnetic", "kind_of_order_is_decided_in_this_method": true, "net_moment_μB_per_formula_unit": 0.0, "site_moments_μB": {"La": [0.1, -0.1]}, "list_of_orders": [{"order": "the ground state's order", "energy_meV_per_magnetic_atom": -7.8}, {"order": "no moments", "energy_meV_per_magnetic_atom": 0}]}, "ground_state": {"method": "r²SCAN", "program": "dft", "energy_above_hull_meV_per_atom": 0}, "notes_on_the_results": {"notes": ["By their coarse meshes of k-points, the list's energies can be several meV off.", "Spins are opposed in all of the La–La pairs at 3.72 Å and in all at 3.78 Å. The spins form (110) layers 1.0 to 2.5 Å apart, two up and two down. Only some starts reach its moments, and DFT often gives such a metal moments that the real one lacks, so this one's may not be real.", "This is the lowest state found from eight collinear starts. The list's distances and energies, per La, are from rougher runs with fewer k-points, on the structure relaxed from parallel spins. With the two compared states relaxed and with the full k-points, this state lies 10.5 meV per La below the state without moments."]}}